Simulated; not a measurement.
{"formula": "Sr3Al3Ge2SbO14", "space_group": "P321", "property": "electric field gradients and quadrupole couplings", "method": {"name": "r²SCAN", "program": "dft", "known_error": "In our tests on 74 crystals, 83 quadrupole couplings of various elements lay typically 10% from the measured ones, and within 25% four times in five, though small ones can be far off."}, "notes": ["The gradients are for atoms at rest. Vzz is the tensor's principal value of largest size. A coupling is the size of eQVzz/h, for the isotope's tabulated quadrupole moment Q (Stone, IAEA, INDC(NDS)-0833, 2021). A site's number counts its element's sites in the structure's order.", "Spin–orbit coupling is left out, which can move the gradients at and beside Sb. In our tests it moved some heavy elements' by next to nothing, and Bi's in Bi₂Se₃ by over half.", "The remaining notes are on the crystal's structure and ground state.", "The gap in r²SCAN is typically 20 to 30% too narrow, by our tests."], "values": {"sites": {"Sr": {"Vzz_1e21_V_per_m2": 5.14, "asymmetry": 0.06, "isotope": "87Sr", "quadrupole_coupling_size_MHz": 37.9, "highest_NQR_line_MHz": 6.32}, "Al": {"Vzz_1e21_V_per_m2": -2.29, "asymmetry": 0.07, "isotope": "27Al", "quadrupole_coupling_size_MHz": 8.13, "highest_NQR_line_MHz": 2.44}, "Ge": {"Vzz_1e21_V_per_m2": -5.94, "asymmetry": 0.0, "isotope": "73Ge", "quadrupole_coupling_size_MHz": 28.1, "highest_NQR_line_MHz": 4.69}, "Sb": {"Vzz_1e21_V_per_m2": -4.54, "asymmetry": 0.0, "Vzz_axis": "along c", "isotope": "121Sb", "quadrupole_coupling_size_MHz": 59.6, "highest_NQR_line_MHz": 17.9}, "O1": {"Vzz_1e21_V_per_m2": 9.36, "asymmetry": 0.0, "isotope": "17O", "quadrupole_coupling_size_MHz": 5.79, "highest_NQR_line_MHz": 1.74}, "O2": {"Vzz_1e21_V_per_m2": 7.62, "asymmetry": 0.43, "isotope": "17O", "quadrupole_coupling_size_MHz": 4.72, "highest_NQR_line_MHz": 1.37}, "O3": {"Vzz_1e21_V_per_m2": 8.0, "asymmetry": 0.17, "isotope": "17O", "quadrupole_coupling_size_MHz": 4.95, "highest_NQR_line_MHz": 1.48}}}, "structure": {"cell": {"a": 8.311, "c": 5.051}, "sites": [["Sr", "3e", 0.4259, 0, 0], ["Al", "3f", 0.7512, 0, 0.5], ["Ge", "2d", "1/3", "2/3", 0.4771], ["Sb", "1a", 0, 0, 0], ["O", "2d", "1/3", "2/3", 0.8167], ["O", "6g", 0.0969, 0.2194, 0.7633], ["O", "6g", 0.1586, 0.6998, 0.3339]], "relaxed_in": "r²SCAN", "starting_structure": "a calculated one from the Materials Cloud three-dimensional crystals database, as copied in the data set Massive Atomic Diversity"}, "ground_state": {"method": "r²SCAN", "program": "dft", "energy_above_hull_meV_per_atom": 0, "magnetic_order": "none"}, "notes_on_the_results": {"notes": ["By Löwdin's projections, Sb's p orbital along the axis of Vzz holds 0.59 electrons, and the two across it 0.57 each on average. These counts move charge from anions to cations, so they compare only between sites with like neighbours, and to about 0.03 electron. So small an imbalance says little about the gradient."]}, "run_times": {"this_property": ["r²SCAN single point with electric field gradients (23 atoms, 180 k-points): 46 s on 4 vCPUs (Intel Xeon).", "r²SCAN single point (23 atoms, 180 k-points): 74 s on 4 vCPUs (Intel Xeon).", "Together these used 8.0 vCPU-minutes."]}}